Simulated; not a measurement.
{"formula": "SrMgIn3", "space_group": "I-4m2", "property": "surface energy and work function", "of": {"face": "(0 0 1)", "terminations": ["half a plane of Sr, with In at 1.41 Å beneath it as cut", "half a plane of Sr, with In at 1.41 Å beneath it as cut"]}, "method": {"name": "r²SCAN on a slab", "program": "dft", "known_error": "In our r²SCAN tests, work functions were 0.2 eV too low on average and up to 0.7 (37 faces of 16 crystals), and five elements' mean surface energies within 21% of measurement; compounds' are untested."}, "notes": ["The surface stress is rough: in our test on one face of a metal, it went from 0.8 to 1.9 N/m with the mesh and the thickness.", "The cut leaves half of one plane on each side, and a face that ends in a whole plane can have very different values.", "The cut breaks 27.2 Sr–In (3.61 to 3.95 Å), 9.1 Sr–Mg (3.95 Å) and 4.5 In–In (2.81 Å) bonds per nm², for the two new faces together.", "The slab's two sides end in the same planes, but their atoms may lie differently, so its energy and stress are their means, and any pair of numbers has one for each.", "The slab is bare and stoichiometric. A learned potential (PET-OMat) chose its cut and starting positions, from which r²SCAN relaxed it, with its middle held. A reconstruction may have been missed, and no other thickness was tried."], "caution": "The crystal's structure or ground state is in some doubt; see the notes after the results.", "structure": {"cell": {"a": 4.697, "c": 12.68}, "sites": [["Sr", "2a", 0, 0, 0], ["Mg", "2c", 0, 0.5, 0.25], ["In", "2d", 0, 0.5, 0.75], ["In", "4e", 0, 0, 0.389]], "relaxed_in": "r²SCAN", "starting_structure": "a calculated one from the Materials Project", "slab": {"atoms": 20, "thickness_A": 12.7, "surface_cell": {"a": 4.7, "b": 9.39, "gamma": 90.0}}}, "values": {"mean_surface_energy_J_per_m2": 0.8, "work_function_eV": [3.13, 3.17], "mean_tensile_surface_stress_averaged_over_directions_N_per_m": 0.9, "outer_atoms_move_out_from_slab_middle_A": [{"Sr": -0.41}, {"Sr": -0.41}]}, "ground_state": {"method": "r²SCAN", "program": "dft", "energy_above_hull_meV_per_atom": 0, "magnetic_order": "none"}, "notes_on_the_results": {"notes": ["Another cut of this face gives 0.83 J/m², as the mean of its two sides.", "Another cut of this face gives 0.81 J/m².", "The remaining notes are on the crystal's structure and ground state.", "Learned potentials relaxed some other structures of this formula and put them higher, and DFT didn't calculate them, so one may still be lower."]}, "run_times": {"this_property": ["The learned potential PET-OMat, first guess at the structure, which DFT may not use (5 atoms): 12 s on 4 vCPUs (AMD EPYC).", "The learned potential PET-OMat, screening and relaxations of candidate slabs, 4 runs (at most 112 atoms): from 37 s (1 face) to 2.1 min (12 faces) on 16 vCPUs, summing to 4.4 min.", "r²SCAN relaxation in a fixed cell, 6 runs (cell with vacuum): from 17 s (10 atoms, 64 k-points, 5 steps) to 79 s (40 atoms, 24 k-points, 5 steps) on 16 vCPUs (AMD EPYC), summing to 4.4 min.", "r²SCAN single point, 8 runs: from 20 s (10 atoms, 720 k-points) to 1.7 min (40 atoms, 48 k-points, cell with vacuum) on 16 vCPUs (AMD EPYC), summing to 6.8 min.", "r²SCAN single point, 4 runs: from 40 s (10 atoms, 144 k-points, cell with vacuum) to 94 s (5 atoms, 1,656 k-points) on 4 vCPUs (AMD EPYC), summing to 4.3 min.", "Together these used 4.5 vCPU-hours.", "These runs were for 6 cuts of its faces together."]}}